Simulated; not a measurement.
{"formula": "MgPd14Bi", "space_group": "P4/mmm", "property": "relaxed structure and formation energy", "method": {"name": "r²SCAN", "program": "our DFT code", "known_error": "On alloys and other crystals with few anions or none in our tests, it missed measured formation enthalpies by 0.05 eV per atom and volumes by 1.5% on average. Its competing phases and elements may have used any of our builds. Put on one zero, their energies agreed within 0.13 meV per atom in nine of ten, but about one magnetic run in fifty ended in another state."}, "notes": ["A learned potential took the relaxation's first steps, and DFT finished it. No distortion of lower symmetry was looked for, except any that an order of spins or orbitals brings, so the crystal may be unstable against one.", "The values with spin–orbit coupling rest on a further run, with no atom moved. All the others leave it out. In our tests on six compounds, our DFT code and VASP differed by 0.01 eV per atom on average in the coupling's effect on the formation energy.", "The hull is built from a list of measured and predicted phases of these elements, in the same method. Most of those were relaxed by a learned potential and then loosely by DFT, which in a few left the potential's cell as it was.", "In our tests the cohesive energies of 22 transition metals missed by 0.4 eV per atom on average, and a compound carries its elements' errors in proportion.", "Without spin–orbit coupling, which lowers free atoms of Tl, Pb, Bi and Po, the cohesive energy is too high.", "The states at the Fermi level are averaged over about 0.1 eV.", "A label such as Pd1 counts that element's sites, in the structure's order.", "The formation energy is relative to hcp Mg, fcc Pd (ferromagnetic in r²SCAN, unlike the real metal; the moments lower that metal by about 10 meV per Pd atom) and rhombohedral Bi.", "Our list of phases has no other structure of this formula, so none was compared."], "values": {"formation_energy_eV_per_atom": -0.186, "energy_above_hull_meV_per_atom": 21, "cohesive_energy_eV_per_atom": 4.02, "band_gap_eV": 0.0, "states_at_fermi_level_per_eV_per_atom": 1.1, "unenhanced_sommerfeld_coefficient_mJ_per_K2_per_mol_of_atoms": 2.59, "density_g_per_cm3": 11.53, "volume_Å3_per_atom": 15.51, "magnetic_order": "none", "formation_energy_with_spin_orbit_eV_per_atom": -0.171, "band_gap_with_spin_orbit_eV": 0.0, "states_at_fermi_level_with_spin_orbit_per_eV_per_atom": 1.09, "dimensions_of_bonding": 3, "is_polar": false, "nearest_neighbours_Å": {"Pd–Pd": 2.76, "Mg–Pd": 2.79, "Pd–Bi": 2.81}, "neighbours": {"Mg": "12 Pd (8 at 2.79 and 4 at 2.81 Å) [cuboctahedron]", "Pd1, Pd2 and Pd3": "12 Pd at 2.76 to 2.81 Å [cuboctahedron]", "Pd4": "8 Pd at 2.81 Å, 2 Mg at 2.81 Å and 2 Bi at 2.81 Å [cuboctahedron]", "Pd5": "10 Pd at 2.76 to 2.84 Å, 1 Mg at 2.79 Å and 1 Bi at 2.83 Å [cuboctahedron]", "Bi": "12 Pd (4 at 2.81 and 8 at 2.83 Å) [cuboctahedron]"}, "shortest_distances_of_other_pairs_Å": {"Mg–Bi": 3.98}, "lowest_mixture_of_other_formulas": [{"formula": "MgPd7", "space_group": "Fm-3m", "share_of_atoms": 0.5, "formation_energy_eV_per_atom": -0.263, "structure_is_by_analogy": true}, {"formula": "Pd13Bi2", "space_group": "P-1", "share_of_atoms": 0.469, "formation_energy_eV_per_atom": -0.161, "structure_is_from": "our own calculations"}, {"formula": "Pd", "share_of_atoms": 0.031}], "energy_above_that_mixture_meV_per_atom": 21}, "structure": {"cell": {"a": 5.626, "c": 7.843}, "sites": [["Mg", "1a", 0, 0, 0], ["Pd", "1b", 0, 0, 0.5], ["Pd", "1d", 0.5, 0.5, 0.5], ["Pd", "2e", 0, 0.5, 0.5], ["Pd", "2f", 0, 0.5, 0], ["Pd", "8r", 0.2472, 0.2472, 0.2532], ["Bi", "1c", 0.5, 0.5, 0]], "relaxed_in": "r²SCAN", "before_relaxation": {"source": "a calculated one from the Alexandria database", "space_group": "P4/mmm", "cell": {"a": 5.698, "c": 7.869}, "sites": [["Mg", "1a", 0, 0, 0], ["Pd", "1b", 0, 0, 0.5], ["Pd", "1d", 0.5, 0.5, 0.5], ["Pd", "2e", 0, 0.5, 0.5], ["Pd", "2f", 0, 0.5, 0], ["Pd", "8r", 0.2471, 0.2471, 0.2532], ["Bi", "1c", 0.5, 0.5, 0]]}}, "notes_on_the_results": {"notes": ["The relaxed crystal is itself among the listed phases, one from Alexandria.", "No lower state came from starting with parallel or opposed spins. The first, coarse run had moments, which died in the relaxation."]}, "run_times": {"relaxation_and_ground_state": ["The learned potential PET-MAD, first guess at the structure, which DFT may not use (16 atoms): 14 s on 4 vCPUs (AMD EPYC).", "Our DFT code, r²SCAN single point, 16 runs (16 atoms): from 11 s (36 k-points, spin-polarised) to 33 s (150 k-points, spin-polarised, light settings) on 4 vCPUs (AMD EPYC), summing to 6.7 min.", "Our DFT code, r²SCAN single point, 4 runs (16 atoms): from 15 s (150 k-points, spin-polarised, light settings) to 21 s (864 k-points) on 16 vCPUs (AMD EPYC), summing to 73 s.", "Our DFT code, r²SCAN relaxation, 3 runs (16 atoms, 4 steps): from 18 s (150 k-points, spin-polarised) to 30 s (864 k-points) on 16 vCPUs (AMD EPYC), summing to 68 s.", "Our DFT code, r²SCAN single point with band energies (16 atoms, 245 k-points, bands at 108 k-points): 18 s on 16 vCPUs (AMD EPYC).", "Our DFT code, r²SCAN single point with density of states (16 atoms, 72 k-points, 576-point k-mesh for the density of states): 15 s on 16 vCPUs (Intel Xeon).", "Our DFT code, r²SCAN+SOC single point with density of states (16 atoms, 72 k-points, 576-point k-mesh for the density of states): 33 s on 16 vCPUs (AMD EPYC).", "Together these used 83 vCPU-minutes."]}}